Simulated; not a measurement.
{"formula": "Hf2TiNi2", "space_group": "P4/mbm", "property": "orbital make-up of the electronic states", "method": {"name": "r²SCAN, with Löwdin's projections of the states", "program": "our DFT code", "known_error": "In our tests on 61 crystals, our DFT code and VASP agreed within 0.05 eV on a centre and 1 point on a share nine times in ten, but another choice of orbitals often changes a share by 10 to 60% of itself, and typically moves a centre by 0.1 eV, or by 0.3 for an early metal's d and 0.7 for a metal's p."}, "notes": ["Our DFT code projects the states on free atoms' orbitals, made orthogonal by Löwdin's method, and our own script averages over energy, so counts and shares are approximate.", "A shell's centre is the mean energy of the middle 80% of its filled states, over all its element's atoms, and its marks are the means around their 10% and 90% points. Its count includes its share of the bonds, so a formally empty shell has one too.", "Energies are from the Fermi level, and states are counted down to −12 eV, or −17 for Hf 5d and Ti 3d. A shell may have gaps between its marks, so its centre is a mean and needn't be a level. Weight in a distant band can pull a mark far out, and the centre too.", "Densities of states are of both spins, and are converged to about 5%, except beside narrow peaks and in dips. Those at the Fermi level are averaged over about 0.1 eV, so beside a steep edge they take in its tail.", "The rest of the states lies in shells that aren't named, such as most elements' outer s, or in no orbital, as between the atoms. Most metals' empty p shells aren't projected on, so their neighbours' counts and shares take in part of that weight.", "These states are calculated without spin–orbit coupling, which would split Hf 5d."], "values": {"filled_shells": {"Hf 5d": {"electrons_per_atom": 3.2, "centre_eV": -2.28, "lower_mark_eV": -4.2, "upper_mark_eV": -0.4}, "Ti 3d": {"electrons_per_atom": 2.8, "centre_eV": -1.29, "lower_mark_eV": -3.5, "upper_mark_eV": -0.2}, "Ni 3d": {"electrons_per_atom": 8.8, "centre_eV": -2.45, "lower_mark_eV": -3.5, "upper_mark_eV": -1.3}}, "states_at_the_fermi_level_per_eV_per_atom": 0.97, "mean_states_per_eV_per_atom_in_ranges_from_the_fermi_level": {"−1.5 to 0 eV": 0.93, "−0.3 to 0 eV": 0.95, "0 to 0.3 eV": 0.91, "0 to 1.5 eV": 1.06}, "shares_at_the_fermi_level_percent": {"Ti 3d": 35, "Hf 5d": 31, "Ni 3d": 15, "the rest": 19}, "states_at_the_fermi_level_per_eV_per_atom_of_its_element": {"Hf 5d": 0.75, "Ti 3d": 1.69, "Ni 3d": 0.37}}, "structure": {"cell": {"a": 7.148, "c": 3.191}, "sites": [["Hf", "4g", 0.1695, 0.6695, 0], ["Ti", "2b", 0, 0, 0.5], ["Ni", "4h", 0.3734, 0.8734, 0.5]], "relaxed_in": "r²SCAN", "starting_structure": "a calculated one from the Alexandria database"}, "ground_state": {"method": "r²SCAN", "program": "our DFT code", "energy_above_hull_meV_per_atom": 73, "magnetic_order": "none"}, "notes_on_the_results": {"notes": ["Within 1.5 eV of the Fermi level the density of states, per eV and atom and averaged over about 0.1 eV, is highest (1.77) at +0.55 eV. It stays above half of that from +0.23 to +1.18 eV. Within 1.5 eV of the Fermi level it is lowest (0.49) at −1.20 eV."]}, "run_times": {"this_property": ["Our DFT code, r²SCAN single point with density of states (10 atoms, 275 k-points, 1,701-point k-mesh for the density of states): 16 s on 16 vCPUs (AMD EPYC)."]}}